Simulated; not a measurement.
{"material": "amorphous SiO₂/largely crystalline HfO₂ with an oxide layer of 50% Rb and 50% Tb", "family": "dipole layers between amorphous silica and largely crystalline hafnia", "design": {"dopant": "Rb", "codopant": "Tb", "share": 50}, "added_cations_1e14_per_cm2": {"Rb": 3.63, "Tb": 3.63}, "method": "Learned potentials made this structure. NEP89 quenched the two films, and PET-MAD relaxed them, and then, with every mass set to 25 u, melted the middle of the stack at 5000 K, held it at 3200 K for 4.5 ps, cooled it to 1400 K in 9 ps and then to 100 K, and relaxed it. r²SCAN in our DFT code at 500 eV (PAW, Γ point, dipole correction) then relaxed it for up to 12 steps, towards 0.12 eV/Å. Atoms tagged 0 stayed where the potentials put them, and those tagged 2 moved as one body. The undoped stacks' and crystalline oxides' values were calculated beforehand in our DFT code, with the same PAW files. A threshold shift is the vacuum step of a blank, which is the same stack with a layer of HfO₂, less this stack's. The learned potential is poor for open 4f shells, so it melted Y in place of Tb, and only the DFT relaxation tells the two apart. There Tb is trivalent, with its 4f electrons held in the core, so their levels are left out of the gap.", "check_against_measurements": "This method missed its check: for six elements, differences between mean shifts were 0.32 V off, where 0.25 was allowed and predicting no change gives 0.44. That supports a large change's direction, and not its size. The other quantities are unchecked. No measured shift was compared for Rb. No measured shift was compared for Tb.", "limits": "There is no silicon channel, gate metal or fixed charge, and the layer was put at the interface by hand. The potentials have no explicit long-range electrostatics. PET-MAD's energies favour large dipoles more than r²SCAN's do, so it probably exaggerates differences between layers. The slab's free faces can set its gap. The melt's height is fixed by an assumed volume for each oxide, which the added thickness mostly repeats.", "note": "This is one small glass. Its step scatters from glass to glass by 0.6 to 1.2 V, depending on the layer, so only the mean of many is a prediction. A state's shares are as our DFT code divides it among the atoms, and another division would give other shares.", "caution": "Some of these results are doubtful; see the notes after them.", "zero_of_the_shifts": "The blank only adds HfO₂ to HfO₂, which should shift nothing, yet its vacuum step lies 0.26 ± 0.05 V from that of the stack with no layer, for an unknown cause. So the zero of these shifts is unsure by about that much, and those from the blank were mostly more negative than the measured ones.", "threshold_shift_of_all_cells_V": {"mean": -1.155, "standard_error": 0.095, "cells": 125, "mean_from_the_stack_with_no_layer": -0.887}, "r2SCAN": {"vacuum_step_hafnia_less_silica_eV": -0.975, "slab_gap_eV": 3.785, "highest_filled_state_shares": {"Si": 0.05, "O": 0.94, "Hf": 0.0, "Tb": 0.0, "Rb": 0.01}, "lowest_empty_state_shares": {"Si": 0.0, "O": 0.38, "Hf": 0.62, "Tb": 0.0, "Rb": 0.0}, "threshold_shift_V": -0.877, "largest_force_left_eV_per_angstrom": 0.135, "dopants": {"Rb": {"effective_coordination_number": 5.02, "oxygen_bond_angstrom": 2.879, "share_of_its_oxygens_on_Si": 0.81, "share_of_its_oxygens_on_Hf": 0.19}, "Tb": {"effective_coordination_number": 4.86, "oxygen_bond_angstrom": 2.261, "share_of_its_oxygens_on_Si": 0.22, "share_of_its_oxygens_on_Hf": 0.78}}, "Si_O_Si_bridges": 45, "oxygens_on_one_Si": 6, "O_O_bonds": 0}, "structure_from_the_learned_potentials": {"cell_angstrom": [10.5, 10.5, 29.0], "elements": "Si Si Si O O O O O Si O O O O O O O O O Si O Si O O O Si O O O O O Si O Si O O Si Si O Si Si Si O O O Si O O O Si O O Si O Si Si O O O O O O O O Si O O O Si Si O Si Si Hf O O Hf Hf O Hf O O O O O O Hf O Hf O Hf Hf O O Hf Hf O O O O Hf O O Hf O O O O Hf Hf Hf O Hf O O O O O Hf O O O O O Hf O Hf Hf O Hf O O O Hf O Hf O O O O O Hf O O O Tb O O Rb Rb O Tb O O Rb O Rb O O Tb Tb", "tags": "1010001100100101101101001010101101011000111101100110110100011001010110001221222122211212222212121222111211211122111121211121212211112222212111211111111111111111", "positions_angstrom": [[4.502, 9.117, 10.832], [5.356, 6.507, 5.717], [4.016, 1.419, 9.37], [4.18, 5.397, 5.556], [1.628, 4.806, 5.484], [1.114, 8.47, 7.651], [5.121, 2.304, 10.2], [4.581, 5.711, 12.773], [8.049, 5.33, 5.928], [6.78, 2.412, 8.381], [1.0, 9.699, 12.532], [6.089, 2.103, 5.865], [2.906, 4.525, 7.78], [3.786, 3.289, 12.814], [0.042, 10.028, 5.852], [7.886, 3.063, 10.743], [3.107, 8.408, 11.403], [6.75, 5.894, 5.123], [2.874, 5.552, 9.071], [5.514, 9.19, 12.102], [1.043, 8.726, 6.059], [5.268, 8.113, 9.743], [2.514, 9.02, 5.499], [9.442, 9.755, 8.185], [0.813, 1.806, 9.31], [4.476, 9.098, 7.403], [4.004, 10.43, 10.054], [7.927, 3.803, 6.437], [2.025, 1.572, 12.221], [8.487, 1.21, 6.634], [9.245, 3.867, 10.347], [2.441, 1.934, 9.383], [0.017, 8.71, 8.809], [9.96, 4.822, 11.503], [3.513, 2.834, 5.843], [3.27, 1.794, 13.239], [0.618, 0.799, 12.167], [0.571, 7.324, 5.398], [4.574, 1.642, 6.216], [4.758, 7.742, 8.237], [6.77, 1.969, 9.956], [0.232, 0.915, 10.566], [7.148, 0.516, 10.315], [4.602, 0.926, 12.898], [0.358, 5.767, 5.837], [10.488, 3.179, 9.586], [0.912, 9.052, 10.068], [5.62, 6.753, 7.299], [9.351, 6.058, 8.363], [1.412, 5.743, 9.814], [8.68, 4.988, 9.328], [4.083, 9.208, 5.822], [3.764, 4.956, 10.342], [0.872, 5.648, 11.363], [9.804, 0.37, 7.056], [9.621, 7.408, 9.213], [4.896, 7.964, 5.098], [0.142, 5.61, 7.458], [4.504, 1.344, 7.821], [6.946, 0.082, 14.043], [1.984, 4.982, 12.3], [0.369, 1.413, 7.761], [4.37, 0.25, 5.398], [3.598, 4.73, 12.048], [9.456, 5.36, 5.102], [0.739, 7.192, 11.905], [3.315, 7.041, 8.403], [1.496, 8.573, 11.477], [5.47, 10.176, 13.459], [8.207, 6.273, 7.249], [3.06, 4.377, 6.157], [7.349, 2.369, 6.845], [6.43, 7.621, 18.504], [9.89, 5.162, 23.846], [6.394, 7.969, 23.902], [8.011, 10.095, 19.856], [1.144, 9.12, 23.471], [9.892, 10.412, 23.847], [8.141, 3.869, 23.475], [6.402, 6.3, 20.254], [1.142, 7.65, 22.08], [1.141, 5.126, 21.888], [2.891, 5.162, 23.842], [2.435, 3.462, 16.686], [6.772, 1.897, 16.361], [2.892, 1.286, 22.372], [0.489, 3.567, 18.629], [8.144, 9.119, 23.475], [6.389, 2.719, 23.902], [6.391, 1.283, 22.377], [1.142, 3.87, 23.47], [8.14, 2.398, 22.088], [6.341, 1.09, 20.184], [2.893, 6.536, 22.372], [8.038, 4.971, 19.714], [4.65, 10.375, 21.889], [0.772, 8.633, 18.762], [2.893, 7.972, 23.897], [4.648, 5.126, 21.89], [4.642, 3.87, 23.472], [4.645, 1.038, 18.074], [4.634, 6.428, 18.233], [1.295, 10.247, 19.754], [8.143, 7.649, 22.086], [9.873, 2.908, 16.26], [6.245, 9.044, 20.009], [8.141, 5.123, 21.892], [2.867, 7.745, 18.291], [0.66, 4.398, 16.742], [3.072, 2.492, 18.325], [4.645, 7.65, 22.084], [9.89, 1.284, 22.375], [1.403, 1.007, 18.045], [6.356, 3.812, 19.959], [7.22, 8.528, 16.91], [2.895, 6.35, 20.253], [8.141, 10.374, 21.892], [6.501, 2.326, 18.435], [6.392, 5.16, 23.849], [9.937, 0.751, 20.045], [4.819, 3.568, 18.093], [2.936, 3.818, 19.816], [1.14, 10.375, 21.888], [9.782, 1.78, 17.986], [9.895, 7.971, 23.898], [4.632, 10.238, 19.698], [4.646, 9.12, 23.473], [1.14, 2.399, 22.081], [1.283, 5.104, 19.794], [4.725, 9.48, 14.702], [8.516, 8.359, 19.24], [9.903, 5.894, 20.143], [6.394, 6.533, 22.376], [4.643, 2.4, 22.083], [9.891, 6.535, 22.374], [6.393, 10.41, 23.851], [2.894, 10.412, 23.841], [8.0, 0.692, 18.205], [2.89, 2.722, 23.896], [2.989, 9.053, 19.872], [4.687, 4.996, 19.684], [2.935, 1.097, 20.184], [9.892, 2.721, 23.9], [2.325, 8.668, 16.61], [5.906, 10.154, 16.401], [7.845, 6.057, 18.084], [1.539, 6.03, 18.027], [4.996, 4.037, 15.349], [3.05, 7.292, 14.343], [9.922, 0.317, 16.312], [9.65, 7.44, 17.625], [9.952, 1.189, 13.182], [4.74, 8.937, 18.002], [8.396, 9.351, 11.717], [8.397, 3.19, 18.681], [6.528, 5.834, 10.984], [10.282, 5.999, 16.086], [2.76, 1.422, 14.715], [1.588, 0.086, 16.0], [8.6, 1.382, 14.953]]}, "structure_after_r2SCAN": {"cell_angstrom": [10.5, 10.5, 29.0], "elements": "Si Si Si O O O O O Si O O O O O O O O O Si O Si O O O Si O O O O O Si O Si O O Si Si O Si Si Si O O O Si O O O Si O O Si O Si Si O O O O O O O O Si O O O Si Si O Si Si Hf O O Hf Hf O Hf O O O O O O Hf O Hf O Hf Hf O O Hf Hf O O O O Hf O O Hf O O O O Hf Hf Hf O Hf O O O O O Hf O O O O O Hf O Hf Hf O Hf O O O Hf O Hf O O O O O Hf O O O Tb O O Rb Rb O Tb O O Rb O Rb O O Tb Tb", "tags": "1010001100100101101101001010101101011000111101100110110100011001010110001221222122211212222212121222111211211122111121211121212211112222212111211111111111111111", "positions_angstrom": [[4.532, 9.136, 10.759], [5.356, 6.507, 5.717], [4.034, 1.448, 9.362], [4.18, 5.397, 5.556], [1.628, 4.806, 5.484], [1.114, 8.47, 7.651], [5.135, 2.334, 10.178], [4.662, 5.925, 12.623], [8.049, 5.33, 5.928], [6.78, 2.412, 8.381], [1.189, 9.807, 12.497], [6.089, 2.103, 5.865], [2.906, 4.525, 7.78], [4.014, 3.444, 12.695], [0.042, 10.028, 5.852], [7.924, 3.078, 10.745], [3.157, 8.406, 11.33], [6.75, 5.894, 5.123], [2.887, 5.566, 9.05], [5.601, 9.226, 11.972], [1.043, 8.726, 6.059], [5.307, 8.12, 9.707], [2.514, 9.02, 5.499], [9.442, 9.755, 8.185], [0.856, 1.855, 9.276], [4.476, 9.098, 7.403], [3.991, 10.44, 9.995], [7.927, 3.803, 6.437], [2.073, 1.791, 12.287], [8.487, 1.21, 6.634], [9.28, 3.891, 10.359], [2.475, 2.0, 9.355], [0.017, 8.71, 8.809], [10.028, 4.843, 11.509], [3.513, 2.834, 5.843], [3.453, 1.984, 13.143], [0.756, 0.894, 12.131], [0.571, 7.324, 5.398], [4.574, 1.642, 6.216], [4.758, 7.742, 8.237], [6.781, 2.004, 9.962], [0.351, 0.953, 10.545], [7.148, 0.546, 10.316], [4.6, 0.988, 12.585], [0.358, 5.767, 5.837], [10.507, 3.209, 9.566], [0.891, 9.07, 10.074], [5.62, 6.753, 7.299], [9.351, 6.058, 8.363], [1.434, 5.759, 9.806], [8.695, 5.006, 9.35], [4.083, 9.208, 5.822], [3.832, 5.006, 10.269], [0.935, 5.689, 11.367], [9.804, 0.37, 7.056], [9.624, 7.409, 9.209], [4.896, 7.964, 5.098], [0.142, 5.61, 7.458], [4.504, 1.344, 7.821], [6.912, 0.321, 13.839], [2.094, 5.04, 12.262], [0.369, 1.413, 7.761], [4.37, 0.25, 5.398], [3.717, 4.869, 11.952], [9.456, 5.36, 5.102], [0.802, 7.24, 11.909], [3.315, 7.041, 8.403], [1.56, 8.616, 11.453], [5.49, 10.299, 13.232], [8.207, 6.273, 7.249], [3.06, 4.377, 6.157], [7.349, 2.369, 6.845], [6.665, 8.086, 18.05], [10.116, 5.606, 23.462], [6.619, 8.413, 23.517], [8.219, 10.54, 19.453], [1.37, 9.564, 23.086], [10.118, 10.856, 23.463], [8.367, 4.313, 23.091], [6.618, 6.746, 19.866], [1.368, 8.094, 21.696], [1.366, 5.57, 21.504], [3.117, 5.606, 23.458], [2.676, 3.987, 16.283], [6.872, 2.343, 16.018], [3.118, 1.73, 21.988], [0.771, 3.896, 18.264], [8.37, 9.563, 23.091], [6.615, 3.163, 23.518], [6.617, 1.727, 21.993], [1.367, 4.314, 23.086], [8.365, 2.842, 21.704], [6.563, 1.529, 19.822], [3.119, 6.98, 21.988], [8.229, 5.426, 19.327], [4.876, 10.819, 21.505], [1.015, 9.007, 18.614], [3.119, 8.416, 23.513], [4.873, 5.57, 21.506], [4.868, 4.314, 23.088], [4.835, 1.498, 17.749], [4.84, 6.854, 17.847], [1.539, 10.7, 19.418], [8.368, 8.093, 21.702], [10.073, 3.234, 15.901], [6.47, 9.492, 19.578], [8.367, 5.567, 21.508], [3.085, 8.157, 18.076], [0.847, 4.753, 16.342], [3.278, 2.942, 17.907], [4.87, 8.094, 21.7], [10.116, 1.728, 21.99], [1.667, 1.382, 17.653], [6.573, 4.25, 19.592], [7.16, 9.061, 16.449], [3.094, 6.77, 19.856], [8.367, 10.818, 21.508], [6.718, 2.774, 18.088], [6.617, 5.604, 23.465], [10.16, 1.19, 19.672], [5.034, 4.015, 17.728], [3.173, 4.247, 19.424], [1.366, 10.819, 21.504], [10.02, 2.189, 17.676], [10.121, 8.416, 23.514], [4.835, 10.683, 19.358], [4.872, 9.564, 23.088], [1.366, 2.843, 21.697], [1.503, 5.456, 19.427], [4.679, 9.642, 14.449], [8.704, 8.856, 18.678], [10.117, 6.331, 19.679], [6.619, 6.978, 21.992], [4.868, 2.844, 21.698], [10.117, 6.979, 21.99], [6.618, 10.854, 23.467], [3.119, 10.856, 23.456], [8.194, 1.191, 17.847], [3.116, 3.166, 23.512], [3.21, 9.502, 19.634], [4.915, 5.434, 19.299], [3.149, 1.559, 19.819], [10.118, 3.166, 23.515], [2.327, 8.912, 16.375], [5.787, 10.638, 16.052], [8.054, 6.503, 17.685], [1.647, 6.43, 17.696], [5.367, 4.632, 15.103], [3.055, 7.36, 14.293], [10.088, 0.642, 16.14], [10.122, 7.697, 17.441], [10.052, 1.24, 13.106], [4.794, 9.377, 17.7], [8.519, 9.52, 11.763], [8.63, 3.666, 18.3], [6.783, 6.18, 11.132], [10.53, 6.354, 15.661], [3.155, 1.677, 14.69], [1.703, 0.319, 15.677], [8.656, 1.602, 14.82]]}, "notes_on_the_results": {"known_limit": "Where our DFT code holds a lanthanide's 4f shell in the core, it uses pslibrary's PAW files with an added f projector. That projector was set by agreement with VASP, so a repeat in VASP isn't wholly independent. "}, "run_times": ["melt and quench of 2 cells with the learned potential PET-MAD, 64 runs (160 atoms): 2,003 to 4,885 s each on 4 vCPUs (AMD EPYC, Intel Xeon).", "r²SCAN relaxation in our DFT code, 125 runs (160 atoms): 117 to 984 s each on 16 vCPUs (AMD EPYC, Intel Xeon).", "HSE06 single point in our DFT code, 4 runs (160 atoms): 508 to 634 s each on 16 vCPUs (AMD EPYC)."]}